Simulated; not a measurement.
{"material": "amorphous Nb₀.₉Ta₀.₁O₂.₅ on GaN", "family": "amorphous insulators on GaN and silicon carbide", "design": {"channel": "GaN", "host": "Nb", "guest": "Ta", "share": 0.1, "nitrogen": 0}, "what": "one cell of amorphous Nb₀.₉Ta₀.₁O₂.₅", "formula": "Nb25Ta3O70", "method": "Quenched from the melt with the learned potential PET-MAD, which also gave the vibrations, and relaxed with its cell in r²SCAN (our DFT code). The gap with vibrations is from one snapshot, so its difference from the gap at rest is noisy. A gap is at Γ. It passes over one filled level for every 20 anions, and up to as many empty ones that are spread over fewer than ten atoms. Our DFT code is version 0.2.0, and VASP is version 6.6.1, in our patched build r10. PET-MAD gives forces in two ways, as the gradient of its energy and by a quicker direct prediction, which needn't agree with it. This cell was quenched with the gradient, and the glasses in the method's own check against measurements with the direct forces. The optical permittivity is from r²SCAN in VASP.", "check_against_measurements": {"summary": "Barriers for holes were compared with 18 photoemission values from three groups, mostly of simple oxides on GaN. A change of insulator within one group's values was 0.63 eV off, against 1.03 eV for predicting no change, but among the metal oxides alone it was hardly better than predicting no change. Barriers for electrons failed the same check (1.6 eV off, no better than no change), and oxynitrides, the interface's own dipole and the other properties are unchecked.", "properties": {"barrier for holes": {"bar": "missed, with an error in a change of 0.63 eV, where 0.5 was allowed and predicting no change gives 1.03", "least_change_taken_as_resolved": "0.65 eV"}}, "failed": {"barrier for electrons": "an error in a change of 1.63 eV, against a bar of 0.50 and 1.60 for predicting no change"}}, "known_limit": "Against 12 measured cases on GaN and SiC, ten of this method's conduction edges were within about 0.8 eV, as often high as low. MgO's was about 3 eV too low, and that of an oxide of Al and Ti 1.5 eV too high. So a change in the barrier for electrons between insulators was no better than predicting none.", "caveats": ["By our own rule, a cell is partly crystallised if its cations' strongest Bragg peak is over half a perfect crystal's. Glassy ones have 0.15 to 0.4 of it, and some lie between.", "The hybrid's gaps of these glasses can miss those of real films by about 2 eV either way. Silica's is 9.9 eV against a measured 8.9 (Afanas'ev and Stesmans, 2000), and MgO's barriers on GaN are 2.3 eV for holes and 0.1 for electrons, against a measured 1.2 and 2.8 (Supardan and colleagues, 2019)."], "quench_ps": 13.8, "partly_crystallised": false, "density_g_cm3": 4.239, "optical_permittivity_zz": 4.101, "gap_ev": {"r2scan": 3.462, "hse06": 4.505, "dielectric_dependent_pbe0": 5.212, "dielectric_dependent_pbe0_with_vibrations": 4.872}, "cations": {"Nb": {"anions_around": 5.32, "median_bond_angstrom": 1.951}, "Ta": {"anions_around": 5.333, "median_bond_angstrom": 1.952}}, "largest_force_left_ev_angstrom": 0.051, "structure_from_learned_potential": {"lattice_angstrom": [[11.661, 0.0, 0.0], [0.0, 11.661, 0.0], [0.0, 0.0, 11.661]], "sites_fractional": [["O", 0.5536, 0.2113, 0.0365], ["O", 0.2219, 0.1167, 0.1655], ["O", 0.3759, 0.8939, 0.8086], ["O", 0.5285, 0.6227, 0.229], ["Nb", 0.0824, 0.0972, 0.2635], ["O", 0.9407, 0.4226, 0.1681], ["O", 0.1718, 0.516, 0.2798], ["Nb", 0.9599, 0.0329, 0.5511], ["Nb", 0.6157, 0.447, 0.5157], ["O", 0.0975, 0.7896, 0.976], ["O", 0.8601, 0.72, 0.5182], ["Nb", 0.162, 0.7946, 0.5981], ["O", 0.3116, 0.711, 0.2151], ["O", 0.9679, 0.1528, 0.638], ["O", 0.1071, 0.562, 0.0359], ["Nb", 0.0993, 0.6475, 0.8798], ["O", 0.6807, 0.85, 0.4493], ["O", 0.4649, 0.4853, 0.559], ["Nb", 0.7152, 0.9081, 0.0594], ["O", 0.0808, 0.4944, 0.8094], ["O", 0.1569, 0.2433, 0.3288], ["O", 0.4844, 0.6579, 0.7514], ["Nb", 0.5356, 0.3402, 0.1336], ["O", 0.8571, 0.3168, 0.3759], ["Ta", 0.3868, 0.0229, 0.6979], ["Nb", 0.6905, 0.0001, 0.6918], ["O", 0.6769, 0.1305, 0.5881], ["O", 0.3442, 0.3815, 0.7432], ["Nb", 0.3883, 0.9121, 0.4369], ["O", 0.8927, 0.5746, 0.3231], ["O", 0.6277, 0.8281, 0.1686], ["O", 0.9284, 0.6434, 0.9166], ["O", 0.0606, 0.0504, 0.4212], ["Nb", 0.7263, 0.3649, 0.8055], ["Nb", 0.0451, 0.344, 0.7698], ["Ta", 0.6193, 0.153, 0.8995], ["O", 0.6172, 0.6307, 0.5592], ["O", 0.5878, 0.2774, 0.7928], ["Nb", 0.9424, 0.7117, 0.3745], ["O", 0.7873, 0.6904, 0.7246], ["O", 0.57, 0.2994, 0.4515], ["O", 0.8398, 0.0457, 0.422], ["Nb", 0.3112, 0.2379, 0.3483], ["Nb", 0.4768, 0.7482, 0.1744], ["Nb", 0.7145, 0.7565, 0.5768], ["O", 0.4548, 0.7453, 0.0046], ["O", 0.8778, 0.9156, 0.0088], ["O", 0.0609, 0.917, 0.614], ["O", 0.0772, 0.7278, 0.2804], ["O", 0.9716, 0.1617, 0.1908], ["O", 0.7092, 0.7684, 0.9569], ["O", 0.5359, 0.0579, 0.7797], ["O", 0.6151, 0.0024, 0.9898], ["O", 0.7029, 0.4098, 0.6414], ["O", 0.3172, 0.3182, 0.4824], ["Nb", 0.7799, 0.6543, 0.8733], ["Nb", 0.2198, 0.6679, 0.3339], ["O", 0.4949, 0.9879, 0.5597], ["O", 0.1096, 0.0424, 0.966], ["Ta", 0.096, 0.4565, 0.149], ["O", 0.1766, 0.3335, 0.0916], ["O", 0.264, 0.654, 0.8843], ["O", 0.4098, 0.3089, 0.2408], ["O", 0.3749, 0.0938, 0.3973], ["O", 0.8248, 0.9436, 0.6218], ["O", 0.0687, 0.9426, 0.1884], ["O", 0.8577, 0.8286, 0.3094], ["O", 0.7633, 0.0051, 0.1838], ["O", 0.4627, 0.7793, 0.5032], ["O", 0.6954, 0.4938, 0.3886], ["O", 0.7502, 0.2551, 0.9239], ["O", 0.4427, 0.8736, 0.2942], ["O", 0.0948, 0.259, 0.8888], ["O", 0.7093, 0.5047, 0.8818], ["O", 0.2738, 0.1295, 0.7346], ["O", 0.0945, 0.7272, 0.7393], ["Nb", 0.7441, 0.9599, 0.3384], ["Nb", 0.1975, 0.1828, 0.0147], ["O", 0.4359, 0.1783, 0.6111], ["O", 0.2985, 0.7148, 0.6624], ["O", 0.685, 0.3662, 0.1943], ["O", 0.749, 0.0614, 0.8236], ["Nb", 0.0353, 0.9217, 0.0357], ["O", 0.3141, 0.6138, 0.4585], ["Nb", 0.5526, 0.1428, 0.4903], ["Nb", 0.2992, 0.2781, 0.6502], ["O", 0.0874, 0.7003, 0.4922], ["Nb", 0.4249, 0.6451, 0.5801], ["O", 0.1355, 0.3156, 0.6414], ["O", 0.499, 0.4508, 0.0449], ["O", 0.6085, 0.0589, 0.3639], ["O", 0.8839, 0.3536, 0.7622], ["Nb", 0.3948, 0.7391, 0.8526], ["O", 0.3325, 0.1809, 0.9578], ["O", 0.291, 0.9327, 0.5976], ["O", 0.6345, 0.8489, 0.6937], ["Nb", 0.8139, 0.4219, 0.2841], ["O", 0.2493, 0.8293, 0.4213]]}, "structure_after_r2scan": {"lattice_angstrom": [[11.669, -0.453, -0.314], [-0.453, 11.757, -0.228], [-0.314, -0.228, 11.411]], "sites_fractional": [["O", 0.5363, 0.2098, 0.0054], ["O", 0.2361, 0.1238, 0.1932], ["O", 0.3788, 0.8958, 0.8112], ["O", 0.5395, 0.6417, 0.2238], ["Nb", 0.0874, 0.0735, 0.2675], ["O", 0.9026, 0.431, 0.1492], ["O", 0.1399, 0.5163, 0.2871], ["Nb", 0.9658, 0.0243, 0.563], ["Nb", 0.6031, 0.4624, 0.5142], ["O", 0.1122, 0.7845, 0.9706], ["O", 0.8583, 0.7258, 0.5176], ["Nb", 0.1525, 0.7896, 0.6145], ["O", 0.3134, 0.7002, 0.2091], ["O", 0.9923, 0.1577, 0.65], ["O", 0.1062, 0.5536, 0.0354], ["Nb", 0.0957, 0.619, 0.8785], ["O", 0.6801, 0.8528, 0.4499], ["O", 0.448, 0.4949, 0.5342], ["Nb", 0.7423, 0.9126, 0.0692], ["O", 0.0689, 0.4735, 0.8071], ["O", 0.1483, 0.2135, 0.3573], ["O", 0.4802, 0.6631, 0.7451], ["Nb", 0.4774, 0.3334, 0.1022], ["O", 0.8138, 0.3132, 0.3397], ["Ta", 0.3981, 0.023, 0.7028], ["Nb", 0.6949, 0.0097, 0.6893], ["O", 0.6892, 0.138, 0.5863], ["O", 0.4036, 0.3823, 0.7481], ["Nb", 0.3914, 0.9149, 0.4313], ["O", 0.863, 0.5777, 0.3105], ["O", 0.6346, 0.8587, 0.1813], ["O", 0.9332, 0.641, 0.917], ["O", 0.0452, 0.0176, 0.4199], ["Nb", 0.7386, 0.3694, 0.7992], ["Nb", 0.0409, 0.305, 0.7586], ["Ta", 0.645, 0.1599, 0.9085], ["O", 0.6097, 0.6405, 0.5541], ["O", 0.6142, 0.2636, 0.7773], ["Nb", 0.9296, 0.7135, 0.3657], ["O", 0.7823, 0.7006, 0.7343], ["O", 0.562, 0.3019, 0.4599], ["O", 0.8372, 0.0405, 0.439], ["Nb", 0.3091, 0.2267, 0.3494], ["Nb", 0.4775, 0.7568, 0.1711], ["Nb", 0.7206, 0.7646, 0.5807], ["O", 0.4564, 0.7533, 0.9992], ["O", 0.9003, 0.9028, 0.0118], ["O", 0.0666, 0.9215, 0.6309], ["O", 0.0607, 0.7179, 0.2653], ["O", 0.011, 0.1196, 0.141], ["O", 0.7142, 0.7605, 0.9824], ["O", 0.5547, 0.0513, 0.7852], ["O", 0.6621, 0.0178, 0.996], ["O", 0.6952, 0.437, 0.6455], ["O", 0.3236, 0.3002, 0.4947], ["Nb", 0.7816, 0.6586, 0.8834], ["Nb", 0.2084, 0.6772, 0.3222], ["O", 0.5067, 0.9901, 0.5625], ["O", 0.1448, 0.034, 0.9676], ["Ta", 0.0618, 0.4573, 0.1506], ["O", 0.1274, 0.323, 0.1202], ["O", 0.2597, 0.6458, 0.876], ["O", 0.3904, 0.3186, 0.2463], ["O", 0.3862, 0.0926, 0.3956], ["O", 0.8323, 0.9425, 0.6307], ["O", 0.1117, 0.9258, 0.1925], ["O", 0.8493, 0.826, 0.3065], ["O", 0.8069, 0.0076, 0.1966], ["O", 0.4559, 0.7822, 0.4969], ["O", 0.6761, 0.4931, 0.3823], ["O", 0.7624, 0.2795, 0.94], ["O", 0.4479, 0.8814, 0.2882], ["O", 0.0839, 0.2438, 0.8946], ["O", 0.7145, 0.5074, 0.8847], ["O", 0.3026, 0.1314, 0.7584], ["O", 0.0851, 0.713, 0.7352], ["Nb", 0.7337, 0.9608, 0.3372], ["Nb", 0.1779, 0.1874, 0.0401], ["O", 0.4468, 0.1717, 0.6163], ["O", 0.2954, 0.7205, 0.6622], ["O", 0.6327, 0.3704, 0.1706], ["O", 0.7722, 0.0795, 0.816], ["Nb", 0.0613, 0.9117, 0.0338], ["O", 0.2921, 0.6227, 0.4546], ["Nb", 0.5582, 0.1476, 0.4888], ["Nb", 0.3266, 0.2753, 0.6669], ["O", 0.0814, 0.712, 0.4852], ["Nb", 0.4185, 0.6498, 0.572], ["O", 0.1679, 0.3188, 0.6692], ["O", 0.4521, 0.4533, 0.0298], ["O", 0.6151, 0.0648, 0.3587], ["O", 0.8812, 0.3363, 0.7427], ["Nb", 0.3894, 0.7403, 0.8432], ["O", 0.319, 0.2436, 0.0173], ["O", 0.2945, 0.9341, 0.5929], ["O", 0.6402, 0.8547, 0.6943], ["Nb", 0.7719, 0.4234, 0.2592], ["O", 0.2501, 0.8372, 0.3918]]}, "run_times": ["r²SCAN and HSE06 on the channel's crystal in our DFT code (4 atoms): 11 s on 16 vCPUs (Intel Xeon).", "melt and quench of the insulator on the channel with PET-MAD, 10 runs (282 atoms): 625 to 2,022 s each on 16 vCPUs (AMD EPYC, Intel Xeon).", "r²SCAN relaxation of the stack in our DFT code, 10 runs (372 atoms): 559 to 1,070 s each on 16 vCPUs (AMD EPYC, Intel Xeon).", "melt, quench and vibrations of the glass with PET-MAD, on its energy's gradient, 6 runs (98 atoms): 2,142 to 3,237 s each on 4 vCPUs (AMD EPYC, Intel Xeon).", "r²SCAN relaxation of the glass in our DFT code, 6 runs (98 atoms): 207 to 795 s each on 16 vCPUs (AMD EPYC, Intel Xeon).", "levels of the glass in our DFT code, once with HSE06 and twice with dielectric-dependent PBE0, 6 runs (98 atoms): 240 to 458 s each on 16 vCPUs (AMD EPYC, Intel Xeon)."]}